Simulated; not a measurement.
{"subject": "Diffusion of one Cl adatom on monolayer 1T-ZrS₂", "series": ["Adatoms on monolayer 1T-ZrS₂, in which the adatom changes", "Cl adatoms on free-standing monolayers, in which the monolayer changes"], "substrate": "The cell has Zr₁₆S₃₂ and one adatom, in 14.71 × 14.71 Å at 60°, and is 18.4 Å high. The sheet is free-standing, with no atom held, and its unstrained r²SCAN+rVV10 lattice constant is 3.678 Å. The clean slab was relaxed in each semilocal method, also from one random shake, which found nothing lower by over 0.02 eV.", "method": {"r²SCAN+rVV10": "Plane-wave PAW in the DFT code, with a cutoff of 450 eV (the middle of a smooth one), 2 × 2 k-points centred on Γ, Gaussian smearing of 0.01 eV extrapolated to zero, and a dipole correction. Spin is collinear, with a free moment. Each site and saddle is converged to 0.03 eV/Å on DFT's own forces, and each saddle's DFT curvature along its path is negative or nearly zero, unless a doubt says otherwise. Forces had an SCF tolerance of 1e-6 eV an atom, which is looser than the default. Each energy had the default, and the program's search for lower electronic states.", "rev-vdW-DF2": "Converged in the same way at its own lattice constant (-0.4%), with a cutoff of 420 eV. r²SCAN+rVV10's points didn't give its barriers, so it had a search of its own, from those paths.", "PBEsol": "Converged in the same way at its own lattice constant (-1.2%), with a cutoff of 420 eV. r²SCAN+rVV10's points didn't give its barriers, so it had a search of its own, from those paths.", "HSE06+D3(BJ)": "Single points on r²SCAN+rVV10's structures, at 420 eV, with the search for lower electronic states. D3 has its published weights, under which its coefficients can jump along a path, so the barriers are HSE06's without it. Only each route's highest saddle was repeated.", "search": "The learned potential PET-MAD-S v1.6.0, corrected to this case's 54 r²SCAN+rVV10 points, proposed the structures. From 8 unlike places it found 4 sites and traced 4 paths between sites. Exchange with the surface's atoms isn't covered. Every energy here is DFT's, but which sites a saddle joins, and the stability of each point in other directions, rest on that corrected potential.", "left_out": "The energies have no zero-point or thermal part, and no spin–orbit coupling. The cell is neutral, and the surface has no defects but those named."}, "known_errors": ["Against 87 measured barriers on flat faces, mostly of metals, r²SCAN+rVV10's median error is 26% (0.08 eV), more often too high than too low, which misses our mark of 20%. Between cases that share an adatom or a substrate and differ by over 0.1 eV, it has the right order in 169 of 186 pairs, with a mean error of 47% of the mean difference. The measurements have errors too, and those of different laboratories sometimes differ severalfold. Only 9 of them aren't on metals (Ge(001), Si(001), TiO2(110), graphene), and there the median error is 31% (0.09 eV), or 26% in PBEsol.", "Against 26 measured adsorption energies of metal atoms, nearly all on metals, r²SCAN+rVV10's median error is 26% (0.53 eV; always guessing the measured median gives 15%), and it binds too strongly in 21. That misses our mark of 10%.", "A harder search from other starts, begun on another potential, was made for 10 random cases of this sort. It changed 1 of 8 barriers by over 0.03 eV (+0.03 eV), and 1 more had a value in only one of the searches. Rearranged structures are only met by chance, and it met one over 0.1 eV below the usual search's lowest in none of those cases. In one its lowest site was 0.4 eV (15%) higher.", "In 5 random cases on sheets, a wider cell changed barriers by a mean of 0.01 eV (2% of their mean size) and at most 0.02 eV, and adsorption energies by a mean of 0.03 eV (1% of their mean size) and at most 0.08 eV. In 1 case the larger cell gave no barrier."], "meanings": "An adsorption energy is from the clean slab and the free atom, and is negative where the atom binds. A barrier for hopping is the highest saddle on the lowest route that was found from the adatom's lowest site to a copy of it, less that site's energy. A structure counts as rearranged, and not as a site, if an atom of the slab has left its place, or if the adatom lies over 2 Å below where it would touch the slab from above (by covalent radii).", "energies_eV": {"barrier for hopping, in the easiest direction": {"r²SCAN+rVV10": 0.233, "rev-vdW-DF2": 0.362, "PBEsol": 0.406, "HSE06": 0.222}, "adsorption energy": {"r²SCAN+rVV10": -0.895, "rev-vdW-DF2": -1.174, "PBEsol": -1.334, "HSE06+D3(BJ)": -0.876}}, "agreement_between_methods": ["The barrier for hopping spans 0.184 eV among these 4 methods, or 60% of their mean size.", "The adsorption energy spans 0.458 eV among these 4 methods, or 43% of their mean size.", "They agree on the sign of each energy that more than one of them gives."], "rates_per_second": {"about": "At 25, 100, 250 and 400 °C, for crossing one copy of that saddle from the site that its barrier counts from, by transition-state theory with no tunnelling or recrossing. The prefactors haven't been checked against measurements, and an error of 0.1 eV in a barrier changes a rate 49-fold at 25 °C and 5.6-fold at 400 °C.", "hopping, in the easiest direction": {"prefactor": "6.2e12, 7.8e12, 1.1e13, 1.4e13 (assumed to be kT/h, so these rates may be tenfold off or more)", "r²SCAN+rVV10": "7.2e8, 5.5e9, 6.2e10, 2.5e11", "rev-vdW-DF2": "4.7e6, 1.0e8, 3.5e9, 2.7e10", "PBEsol": "8.5e5, 2.6e7, 1.3e9, 1.3e10", "HSE06": "1.1e9, 7.8e9, 7.9e10, 3.1e11", "fastest_over_slowest": "1.3e3, 3.1e2, 59, 24"}}, "routes_in_r²SCAN+rVV10": {"barrier for hopping, in the easiest direction": "Routes of this height span the whole plane. On the corrected potential one of them has 4 moves, of 0.7, 0.6, 1.6 and 1.6 Å, and advances by (3.7, 0.0) Å."}, "sites_and_saddles_in_r²SCAN+rVV10": {"lowest site": {"place": "0.4 Å from a bond's middle", "nearest_neighbours_A": "1 S at 2.51, 1 Zr at 2.60", "height_over_the_clean_slab's_outermost_atom_A": 1.77, "most_displaced_atom_of_the_slab": "Zr, by 0.67 Å", "adatom's_Bader_charge_e": -0.37, "adatom's_Hirshfeld_moment_muB": 0.38, "cell's_moment_muB": 1.0, "highest_filled_and_lowest_empty_level_at_the_sampled_k_points_from_the_vacuum_eV": {"r²SCAN+rVV10": [-6.79, -6.12], "HSE06+D3(BJ)": [-7.11, -5.88]}, "atoms_around_the_adatom_A": "Cl 0.00 0.00 0.00; S 1.62 0.93 -1.68; Zr -0.51 -0.29 -2.53; S -0.56 -2.68 -1.64; S -2.60 0.85 -1.64; S 3.18 -2.44 -1.77; S -0.52 3.97 -1.77"}, "saddle of the hop": {"energy_over_the_lowest_site_eV": 0.233, "place": "a bond's middle", "nearest_neighbours_A": "1 S at 2.42, 1 Zr at 3.40", "height_over_the_clean_slab's_outermost_atom_A": 2.09, "most_displaced_atom_of_the_slab": "Zr, by 0.29 Å", "adatom's_Bader_charge_e": -0.3, "adatom's_Hirshfeld_moment_muB": 0.48, "cell's_moment_muB": 1.0, "highest_filled_and_lowest_empty_level_at_the_sampled_k_points_from_the_vacuum_eV": {"r²SCAN+rVV10": [-6.67, -5.77], "HSE06+D3(BJ)": [-7.03, -5.52]}, "adatom's_rough_share_of_the_motion_along_the_path": 0.4, "atoms_around_the_adatom_A": "Cl 0.00 0.00 0.00; S 1.09 0.63 -2.07; Zr -0.90 -0.52 -3.24; S -0.88 -2.73 -2.03; S -2.80 0.60 -2.03; S 2.81 -2.62 -2.10; S -0.87 3.75 -2.09"}}, "in_the_other_searches": {"rev-vdW-DF2": {"lowest site": {"nearest_neighbours_A": "1 Zr at 2.44", "size_of_the_adatom's_moment_muB": 0.0}, "saddle of the easiest hop": {"place": "a bond's middle", "nearest_neighbours_A": "1 S at 2.41, 1 Zr at 3.39", "size_of_the_adatom's_moment_muB": 0.44}}, "PBEsol": {"lowest site": {"nearest_neighbours_A": "1 Zr at 2.42", "size_of_the_adatom's_moment_muB": 0.0}, "saddle of the easiest hop": {"place": "a bond's middle", "nearest_neighbours_A": "1 S at 2.32, 1 Zr at 3.34", "size_of_the_adatom's_moment_muB": 0.37}}}, "clean_surface": {"band_edges_on_a_Γ_centred_3x3_mesh_from_the_vacuum_eV": {"r²SCAN+rVV10": [-6.8, -5.26], "HSE06+D3(BJ)": [-7.11, -5.08]}, "the_same_at_the_k_points_of_the_adatom's_runs,_which_can_miss_the_edges": {"r²SCAN+rVV10": [-6.8, -5.27], "HSE06+D3(BJ)": [-7.11, -5.08]}}, "free_atom": {"moment_muB": {"r²SCAN+rVV10": 1.0, "rev-vdW-DF2": 1.0, "PBEsol": 1.0, "HSE06+D3(BJ)": 1.0}}, "run_times": ["r²SCAN+rVV10 scan of a sheet's lattice constant in the DFT code (3 atoms): 15 s on 8 vCPUs (AMD EPYC).", "r²SCAN+rVV10 relaxation of a clean slab (48 atoms): 91 s on 16 vCPUs (AMD EPYC).", "search for sites and paths on the learned potential PET-MAD-S v1.6.0 (49 atoms): 49 s on 8 vCPUs (Intel Xeon).", "r²SCAN+rVV10 single points that steer the search in the DFT code, 7 runs (49 atoms): 10 to 13 s each on one H100.", "search for sites and paths on the learned potential PET-MAD-S v1.6.0, corrected to the DFT points so far, 9 runs (49 atoms): 89 to 1,150 s each on 8 vCPUs (AMD EPYC, Intel Xeon).", "r²SCAN+rVV10 points that settle a minimum, and its search for lower states, in the DFT code (49 atoms): 69 s on one H100.", "r²SCAN+rVV10 points that settle a saddle, and its search for lower states, in the DFT code, 3 runs (49 atoms): 29 to 108 s each on one H100.", "r²SCAN+rVV10 single point of a clean slab, with the search for lower states, in the DFT code (48 atoms): 91 s on 16 vCPUs (AMD EPYC).", "r²SCAN+rVV10 states of a free atom in the DFT code (1 atoms): 175 s on 8 vCPUs (AMD EPYC).", "r²SCAN+rVV10 single point of a clean slab, for its band edges, in the DFT code (48 atoms): 8 s on one H200.", "rev-vdW-DF2 scan of a sheet's lattice constant in the DFT code (3 atoms): 20 s on 8 vCPUs (AMD EPYC).", "rev-vdW-DF2 relaxation of a clean slab, 2 runs (48 atoms): 13 to 60 s each on 16 vCPUs (AMD EPYC).", "rev-vdW-DF2 single point of a clean slab, with the search for lower states, in the DFT code (48 atoms): 45 s on 16 vCPUs (AMD EPYC).", "rev-vdW-DF2 states of a free atom in the DFT code (1 atoms): 169 s on 8 vCPUs (AMD EPYC 9755).", "rev-vdW-DF2 points that settle a minimum, and its search for lower states, in the DFT code, 2 runs (49 atoms): 37 to 51 s each on one H100.", "rev-vdW-DF2 points that settle a saddle, and its search for lower states, in the DFT code (49 atoms): 40 s on one H100.", "rev-vdW-DF2 single points that steer the search in the DFT code, 5 runs (49 atoms): 9 to 14 s each on one H100.", "PBEsol scan of a sheet's lattice constant in the DFT code (3 atoms): 11 s on 8 vCPUs (AMD EPYC).", "PBEsol relaxation of a clean slab, 2 runs (48 atoms): 12 to 39 s each on 16 vCPUs (AMD EPYC).", "PBEsol single point of a clean slab, with the search for lower states, in the DFT code (48 atoms): 30 s on 16 vCPUs (AMD EPYC).", "PBEsol states of a free atom in the DFT code (1 atoms): 29 s on 8 vCPUs (AMD EPYC).", "PBEsol points that settle a minimum, and its search for lower states, in the DFT code, 2 runs (49 atoms): 31 to 39 s each on one H100.", "PBEsol points that settle a saddle, and its search for lower states, in the DFT code (49 atoms): 36 s on one H100.", "PBEsol single points that steer the search in the DFT code, 4 runs (49 atoms): 8 to 11 s each on one H100.", "search for sites and paths on the learned potential PET-MAD-S v1.6.0, corrected to the DFT points so far (49 atoms): 165 s on 16 vCPUs (Intel Xeon).", "HSE06+D3(BJ) single point of a clean slab, with the search for lower states, in the DFT code (48 atoms): 27 s on one H200.", "HSE06+D3(BJ) states of a free atom in the DFT code (1 atoms): 88 s on 8 vCPUs (AMD EPYC 9755).", "HSE06+D3(BJ) single point of a clean slab, for its band edges, in the DFT code (48 atoms): 14 s on one H200.", "HSE06+D3(BJ) single points, with the search for lower states, in the DFT code (49 atoms): 40 s on one H100."]}